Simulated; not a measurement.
{"formula": "Na2NiO2", "space_group": "Cmc2_1", "property": "electronic permittivity and Born charges", "method": {"name": "HSE06 perturbation theory, with the ions held, on the structure from r²SCAN+U (U = 2.4 eV on Ni)", "program": "dft", "known_error": "In our tests of HSE06 on 19 crystals without moments, the electronic permittivity was typically 2% from the measured one, and at worst 35% too low."}, "notes": ["The indices and the reflectance, at normal incidence, hold well below the gap and above the vibrations, and the polarisability is by Clausius and Mossotti's relation. A single permittivity is a mean over directions, and the single index and the reflectance follow from the mean electronic permittivity. The principal indices are listed lowest first, and the birefringence is their spread.", "Tensors have x along a and y in the plane of a and b, and a Born tensor is that of the atom at its site's listed position, with a row for each direction of the field. An element's sites are numbered in the structure's order.", "The structure's stability wasn't tested in HSE06.", "The remaining notes are on the crystal's structure and ground state.", "In a compound of low-spin Fe, Co or Ni without moments, the gap in r²SCAN+U can be too wide as well as too narrow."], "structure": {"cell": {"a": 2.811, "b": 10.034, "c": 8.233}, "sites": [["Na", "4a", 0, 0.1041, 0], ["Na", "4a", 0, 0.3501, 0.1781], ["Ni", "4a", 0, 0.3785, 0.8459], ["O", "4a", 0, 0.0199, 0.2578], ["O", "4a", 0, 0.2212, 0.4406]], "relaxed_in": "r²SCAN+U (U = 2.4 eV on Ni)", "starting_structure": "a measured one from the Crystallography Open Database"}, "values": {"electronic_permittivity": 3.43, "refractive_index": 1.85, "principal_refractive_indices": [1.748, 1.76, 2.032], "birefringence": 0.283, "reflectance_below_the_gap": 0.089, "electronic_polarisability_Å3_per_formula_unit": 6.2, "electronic_permittivity_tensor": [[4.13, 0, 0], [0, 3.1, 0], [0, 0, 3.06]], "born_charges_e": [{"site": "Na1", "mean": 1.08, "tensor": [[0.97, 0, 0], [0, 1.18, 0.07], [0, 0.03, 1.08]]}, {"site": "Na2", "mean": 1.1, "tensor": [[0.97, 0, 0], [0, 1.15, -0.04], [0, 0, 1.17]]}, {"site": "Ni", "mean": 1.2, "tensor": [[2.86, 0, 0], [0, 0.57, -0.73], [0, -0.8, 0.16]]}, {"site": "O1", "mean": -1.66, "tensor": [[-2.41, 0, 0], [0, -1.45, -0.38], [0, -0.43, -1.14]]}, {"site": "O2", "mean": -1.7, "tensor": [[-2.4, 0, 0], [0, -1.45, -0.36], [0, -0.42, -1.27]]}]}, "ground_state": {"method": "r²SCAN+U", "program": "dft", "energy_above_hull_meV_per_atom": 0, "magnetic_order": "none"}, "run_times": {"this_property": ["HSE06 single point (10 atoms, 40 k-points): 16 s on 16 vCPUs (Intel Xeon).", "HSE06 DFPT permittivity and Born charges with their ground state (10 atoms, 40 k-points, further k-points of its own for the field's response): 23 s on 16 vCPUs (AMD EPYC).", "Together these used 10 vCPU-minutes."]}}